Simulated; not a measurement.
{"formula": "BaPdSeO6", "space_group": "P312", "property": "elastic stiffness", "method": {"name": "r²SCAN, from the stresses under strains of about 1% with the atoms relaxed, at 0 K", "program": "dft", "known_error": "In our tests of r²SCAN on semiconductors and insulators without moments, the bulk modulus was typically 6% from the measured one (167 crystals), and the shear modulus 4%, mostly too high (57)."}, "notes": ["The constants are the independent ones, in Voigt's notation, with x along a and y in the plane of a and b.", "The first three moduli are a polycrystal's, as Hill's means of Reuss's and Voigt's bounds, and they give the sound speeds and the Debye temperature. The hydrostatic bulk modulus is a single crystal's, in the limit of zero pressure. The minimum conductivity is Cahill's estimate of what vibrations alone would carry in the same solid fully disordered, at high temperature, and isn't the crystal's.", "An elastically stable crystal can still have unstable vibrations.", "The remaining notes are on the crystal's structure and ground state.", "In our tests on compounds of Rh, Ir, Pd, Pt or Au with oxygen or a halogen, the gap in r²SCAN was typically 30 to 50% narrower than HSE06's, which may itself be too wide."], "structure": {"cell": {"a": 5.055, "c": 5.807}, "sites": [["Ba", "1a", 0, 0, 0], ["Pd", "1d", "1/3", "2/3", 0.5], ["Se", "1f", "2/3", "1/3", 0.5], ["O", "6l", 0.3886, 0.0277, 0.6796]], "relaxed_in": "r²SCAN", "starting_structure": "a calculated one from the Alexandria database"}, "values": {"bulk_modulus_GPa": 108, "shear_modulus_GPa": 44.9, "young_modulus_GPa": 118, "poisson_ratio": 0.32, "elastically_stable": true, "elastic_constants_GPa": {"C11": 209, "C12": 102, "C13": 60.3, "C33": 143, "C44": 37.8, "C15": -15.8}, "density_g_per_cm3": 5.41, "hydrostatic_bulk_modulus_GPa": 105, "bulk_modulus_bounds_GPa": [105, 112], "shear_modulus_bounds_GPa": [41.4, 48.5], "universal_anisotropy_index": 0.93, "bulk_over_shear_modulus": 2.41, "young_moduli_along_x_y_z_GPa": [138, 138, 120], "linear_compressibilities_along_x_y_z_per_TPa": [2.22, 2.22, 5.13], "longitudinal_sound_speed_km_per_s": 5.58, "transverse_sound_speed_km_per_s": 2.88, "mean_sound_speed_km_per_s": 3.23, "debye_temperature_K": 396, "minimum_lattice_thermal_conductivity_W_per_m_K": 1.1}, "ground_state": {"method": "r²SCAN", "program": "dft", "energy_above_hull_meV_per_atom": 113, "magnetic_order": "none"}, "run_times": {"this_property": ["r²SCAN relaxation in a fixed cell for the elastic constants, 4 runs (9 atoms, 180 k-points, 5 steps): 12 to 16 s each on 16 vCPUs (AMD EPYC), summing to 56 s.", "r²SCAN relaxation in a fixed cell for the elastic constants (9 atoms, 180 k-points, 2 steps): 14 s on 4 vCPUs (AMD EPYC).", "Together these used 16 vCPU-minutes."]}}